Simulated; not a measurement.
{"formula": "Y3RuSi2", "space_group": "Pnma", "property": "plasma frequency and Fermi velocity", "method": {"name": "r²SCAN", "program": "The DFT code and BoltzTraP2 26.3.1", "known_error": "In our tests on 28 metals, its plasma frequencies missed the measured ones by 13% in the median and were mostly too high, most of all in the magnets Fe and FeSn, at 1.7 and 2.6 times the measured."}, "notes": ["BoltzTraP2 interpolated the bands from 476 irreducible k-points. The sums over the Fermi surface are at 300 K, without spin–orbit coupling. The plasma frequency is Drude's, unscreened. All electrons are taken to have one mean free path λ, which isn't calculated. Correlations that make electrons heavier are left out."], "structure": {"cell": {"a": 11.504, "b": 4.175, "c": 11.267}, "sites": [["Y", "4c", 0.0603, 0.25, 0.1206], ["Y", "4c", 0.2144, 0.25, 0.7989], ["Y", "4c", 0.3792, 0.25, 0.0554], ["Ru", "4c", 0.1275, 0.25, 0.3575], ["Si", "4c", 0.3028, 0.25, 0.4896], ["Si", "4c", 0.4782, 0.25, 0.814]], "relaxed_in": "r²SCAN", "starting_structure": "a calculated one from the Alexandria database"}, "values": {"plasma_frequency_eV": 1.98, "rms_fermi_velocity_1e5_m_per_s": 2.63, "resistivity_times_mean_free_path_1e-16_ohm_m2": 35.8, "lowest_plasma_frequency_eV": 1.05, "highest_plasma_frequency_eV": 3.09, "resistivity_times_mean_free_path_along_best_axis_1e-16_ohm_m2": 15.7, "resistivity_times_mean_free_path_along_worst_axis_1e-16_ohm_m2": 102}, "ground_state": {"method": "r²SCAN", "program": "dft", "energy_above_hull_meV_per_atom": 52, "magnetic_order": "none"}, "notes_on_the_results": {"notes": ["The plasma frequency is 3.09 eV along b, 1.08 along a and 1.05 along c, with a root mean square of 1.98. On their own k-mesh, these sums have 0.49 states per eV and atom at the Fermi level.", "The resistivity times λ is 15.7 × 10⁻¹⁶ Ω m² along b, 96.0 along c and 102 along a, with a harmonic mean of 35.8."]}, "run_times": {"this_property": ["r²SCAN single point with band energies, 7 runs (24 atoms, 90 k-points): from 11 s (bands at 36 k-points) to 2.5 min (bands at 320 k-points) on 16 vCPUs, summing to 6.3 min.", "BoltzTraP2, band interpolation and Boltzmann transport, 4 runs (24 atoms, 14 bands): from 3 s (36 irreducible k-points) to 5 s (476 irreducible k-points) on 4 vCPUs, summing to 14 s.", "Together these used 1.7 vCPU-hours."]}}